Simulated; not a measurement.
{"material": "amorphous Hf₀.₅In₀.₅O₁.₅N₀.₁₇ on 4H-SiC", "family": "amorphous insulators on GaN and silicon carbide", "design": {"channel": "4H-SiC", "host": "Hf", "guest": "In", "share": 0.5, "nitrogen": 0.1}, "what": "one cell of amorphous Hf₀.₅In₀.₅O₁.₅N₀.₁₇", "formula": "Hf21In21N7O63", "method": "Quenched from the melt with the learned potential PET-MAD, which also gave the vibrations, and relaxed with its cell in r²SCAN (our DFT code). The gap with vibrations is from one snapshot, so its difference from the gap at rest is noisy. A gap is at Γ. It passes over one filled level for every 20 anions, and up to as many empty ones that are spread over fewer than ten atoms. The optical permittivity is from r²SCAN in VASP.", "check_against_measurements": {"summary": "Barriers for holes were compared with 18 photoemission values from three groups, mostly of simple oxides on GaN. A change of insulator within one group's values was 0.63 eV off, against 1.03 eV for predicting no change, but among the metal oxides alone it was hardly better than predicting no change. Barriers for electrons failed the same check (1.6 eV off, no better than no change), and oxynitrides, the interface's own dipole and the other properties are unchecked.", "properties": {"barrier for holes": {"bar": "missed, with an error in a change of 0.63 eV, where 0.5 was allowed and predicting no change gives 1.03", "least_change_taken_as_resolved": "0.65 eV"}}, "failed": {"barrier for electrons": "an error in a change of 1.63 eV, against a bar of 0.50 and 1.60 for predicting no change"}}, "known_limit": "Against 12 measured cases on GaN and SiC, ten of this method's conduction edges were within about 0.8 eV, as often high as low. MgO's was about 3 eV too low, and that of an oxide of Al and Ti 1.5 eV too high. So a change in the barrier for electrons between insulators was no better than predicting none.", "caveats": ["By our own rule, a cell is partly crystallised if its cations' strongest Bragg peak is over half a perfect crystal's. Glassy ones have 0.15 to 0.4 of it, and some lie between.", "The hybrid's gaps of these glasses can miss those of real films by about 2 eV either way. Silica's is 9.9 eV against a measured 8.9 (Afanas'ev and Stesmans, 2000), and MgO's barriers on GaN are 2.3 eV for holes and 0.1 for electrons, against a measured 1.2 and 2.8 (Supardan and colleagues, 2019)."], "quench_ps": 14.7, "partly_crystallised": false, "density_g_cm3": 8.194, "optical_permittivity_zz": 4.547, "gap_ev": {"r2scan": 2.288, "hse06": 3.172, "dielectric_dependent_pbe0": 3.646, "dielectric_dependent_pbe0_with_vibrations": 3.62}, "cations": {"Hf": {"anions_around": 6.429, "median_bond_angstrom": 2.122}, "In": {"anions_around": 5.429, "median_bond_angstrom": 2.164}}, "largest_force_left_ev_angstrom": 0.039, "structure_from_learned_potential": {"lattice_angstrom": [[11.351, 0.0, 0.0], [0.0, 11.351, 0.0], [0.0, 0.0, 11.351]], "sites_fractional": [["O", 0.0049, 0.9373, 0.6275], ["Hf", 0.2329, 0.8941, 0.8293], ["Hf", 0.7579, 0.4, 0.1749], ["Hf", 0.1372, 0.986, 0.5186], ["In", 0.6663, 0.1317, 0.2904], ["O", 0.6167, 0.32, 0.0906], ["O", 0.9503, 0.2936, 0.685], ["O", 0.3741, 0.4096, 0.1787], ["In", 0.6151, 0.6269, 0.7419], ["N", 0.1365, 0.0564, 0.7982], ["O", 0.0815, 0.4167, 0.5155], ["In", 0.885, 0.2395, 0.5164], ["Hf", 0.4711, 0.6241, 0.5059], ["O", 0.0198, 0.6504, 0.6555], ["O", 0.0474, 0.0652, 0.0945], ["O", 0.8902, 0.185, 0.8748], ["O", 0.318, 0.7058, 0.1247], ["O", 0.4209, 0.4111, 0.946], ["O", 0.7221, 0.2415, 0.4328], ["Hf", 0.3037, 0.1496, 0.733], ["In", 0.3779, 0.1002, 0.3833], ["In", 0.013, 0.4543, 0.0178], ["Hf", 0.3415, 0.5475, 0.8588], ["Hf", 0.4226, 0.9042, 0.605], ["O", 0.0693, 0.8432, 0.146], ["O", 0.7958, 0.112, 0.6413], ["In", 0.0639, 0.4578, 0.6882], ["O", 0.2102, 0.5162, 0.9925], ["O", 0.9906, 0.2732, 0.3643], ["Hf", 0.2858, 0.3286, 0.0442], ["O", 0.0349, 0.6365, 0.4311], ["In", 0.2763, 0.5566, 0.234], ["O", 0.2296, 0.2703, 0.6261], ["O", 0.3033, 0.5576, 0.5377], ["O", 0.6529, 0.2924, 0.8645], ["O", 0.3406, 0.3073, 0.4398], ["In", 0.9908, 0.223, 0.1901], ["N", 0.1862, 0.1021, 0.3645], ["In", 0.9533, 0.9191, 0.006], ["O", 0.1112, 0.8597, 0.3985], ["In", 0.1008, 0.1652, 0.9404], ["O", 0.5488, 0.787, 0.1692], ["Hf", 0.1638, 0.2678, 0.4489], ["In", 0.1706, 0.9894, 0.2174], ["O", 0.5978, 0.9754, 0.6591], ["O", 0.4342, 0.5814, 0.3263], ["O", 0.6527, 0.0846, 0.8612], ["N", 0.5, 0.9662, 0.4436], ["In", 0.9305, 0.7972, 0.7191], ["Hf", 0.6861, 0.413, 0.5025], ["O", 0.7587, 0.7372, 0.812], ["O", 0.504, 0.7453, 0.6464], ["O", 0.856, 0.4621, 0.4543], ["O", 0.3362, 0.9204, 0.9849], ["O", 0.8293, 0.6903, 0.3175], ["Hf", 0.441, 0.7705, 0.0074], ["In", 0.4433, 0.8292, 0.3199], ["O", 0.5896, 0.8635, 0.9631], ["O", 0.8797, 0.9441, 0.8229], ["O", 0.724, 0.9535, 0.2996], ["O", 0.9624, 0.4666, 0.8369], ["O", 0.8086, 0.0229, 0.0469], ["N", 0.5995, 0.0769, 0.1089], ["O", 0.3802, 0.9858, 0.7654], ["In", 0.1453, 0.698, 0.0389], ["O", 0.5917, 0.7299, 0.4052], ["O", 0.3018, 0.0462, 0.5652], ["Hf", 0.0201, 0.4731, 0.3507], ["In", 0.6742, 0.8969, 0.4793], ["Hf", 0.5938, 0.4413, 0.9636], ["N", 0.5092, 0.4401, 0.5022], ["O", 0.1016, 0.605, 0.2135], ["O", 0.2383, 0.472, 0.7407], ["O", 0.8098, 0.7968, 0.0602], ["O", 0.9282, 0.4356, 0.1999], ["O", 0.6476, 0.4465, 0.3129], ["Hf", 0.6318, 0.1714, 0.7106], ["In", 0.424, 0.0559, 0.0785], ["Hf", 0.9567, 0.0893, 0.7208], ["In", 0.6552, 0.6451, 0.2532], ["O", 0.0833, 0.8225, 0.9065], ["O", 0.5112, 0.6232, 0.9243], ["O", 0.7199, 0.5144, 0.8506], ["O", 0.281, 0.2358, 0.8856], ["N", 0.6941, 0.5555, 0.0916], ["O", 0.2949, 0.1705, 0.1153], ["O", 0.1732, 0.3995, 0.3102], ["O", 0.3073, 0.7242, 0.877], ["O", 0.9659, 0.6279, 0.0094], ["O", 0.462, 0.2315, 0.6829], ["Hf", 0.3645, 0.3981, 0.6114], ["Hf", 0.7232, 0.1786, 0.0047], ["Hf", 0.8289, 0.3515, 0.8123], ["In", 0.6879, 0.9131, 0.8121], ["O", 0.2294, 0.8438, 0.6523], ["O", 0.4623, 0.5114, 0.7227], ["O", 0.8232, 0.3635, 0.0008], ["O", 0.6867, 0.5801, 0.5763], ["N", 0.0987, 0.3026, 0.0605], ["O", 0.3531, 0.9623, 0.2305], ["Hf", 0.7988, 0.6456, 0.9718], ["Hf", 0.6836, 0.9159, 0.121], ["O", 0.8051, 0.809, 0.5706], ["O", 0.3502, 0.7719, 0.4709], ["Hf", 0.4666, 0.3846, 0.33], ["In", 0.1775, 0.6986, 0.54], ["In", 0.0004, 0.7518, 0.2877], ["In", 0.8506, 0.6463, 0.5016], ["O", 0.7173, 0.3313, 0.6582], ["O", 0.5049, 0.2131, 0.3096], ["O", 0.8028, 0.217, 0.1836], ["O", 0.0433, 0.1374, 0.5519]]}, "structure_after_r2scan": {"lattice_angstrom": [[11.103, -0.052, -0.072], [-0.052, 11.584, -0.17], [-0.072, -0.17, 11.451]], "sites_fractional": [["O", 0.0203, 0.9348, 0.6303], ["Hf", 0.2299, 0.8921, 0.8304], ["Hf", 0.7532, 0.4004, 0.1701], ["Hf", 0.1218, 0.9947, 0.5014], ["In", 0.6689, 0.14, 0.2847], ["O", 0.6148, 0.3206, 0.0776], ["O", 0.9562, 0.2905, 0.6855], ["O", 0.3716, 0.3947, 0.1839], ["In", 0.6174, 0.6259, 0.7412], ["N", 0.1353, 0.0564, 0.8057], ["O", 0.0934, 0.4315, 0.5178], ["In", 0.8812, 0.2367, 0.5193], ["Hf", 0.4795, 0.6232, 0.4985], ["O", 0.0084, 0.6485, 0.6541], ["O", 0.0403, 0.0666, 0.1044], ["O", 0.8724, 0.1846, 0.8641], ["O", 0.3258, 0.7109, 0.1425], ["O", 0.4215, 0.4232, 0.961], ["O", 0.7219, 0.2482, 0.4284], ["Hf", 0.3014, 0.1462, 0.7304], ["In", 0.3814, 0.089, 0.3865], ["In", 0.0125, 0.4547, 0.0245], ["Hf", 0.3429, 0.5472, 0.8671], ["Hf", 0.418, 0.8941, 0.6094], ["O", 0.0725, 0.8399, 0.1306], ["O", 0.793, 0.1077, 0.6306], ["In", 0.064, 0.4549, 0.6896], ["O", 0.2162, 0.5131, 0.0051], ["O", 0.9885, 0.2809, 0.3704], ["Hf", 0.2899, 0.3279, 0.0407], ["O", 0.0494, 0.6507, 0.4271], ["In", 0.2754, 0.5495, 0.2221], ["O", 0.2302, 0.2674, 0.6267], ["O", 0.3192, 0.5572, 0.5584], ["O", 0.6527, 0.2934, 0.855], ["O", 0.3409, 0.318, 0.4479], ["In", 0.996, 0.2337, 0.1944], ["N", 0.1914, 0.1151, 0.3625], ["In", 0.9522, 0.9215, 0.0019], ["O", 0.0816, 0.8917, 0.3643], ["In", 0.1237, 0.152, 0.9592], ["O", 0.5541, 0.7905, 0.1695], ["Hf", 0.1652, 0.2756, 0.4507], ["In", 0.1626, 0.9898, 0.2208], ["O", 0.5937, 0.97, 0.6592], ["O", 0.4294, 0.5687, 0.3283], ["O", 0.6365, 0.0867, 0.8596], ["N", 0.4913, 0.953, 0.446], ["In", 0.9343, 0.8027, 0.7235], ["Hf", 0.6936, 0.4167, 0.5026], ["O", 0.7574, 0.7427, 0.8171], ["O", 0.5029, 0.7384, 0.6465], ["O", 0.8635, 0.4737, 0.4599], ["O", 0.333, 0.9149, 0.9841], ["O", 0.8338, 0.6846, 0.3177], ["Hf", 0.4414, 0.7719, 0.0147], ["In", 0.4292, 0.8204, 0.3136], ["O", 0.5858, 0.8695, 0.9673], ["O", 0.8726, 0.9529, 0.8141], ["O", 0.7239, 0.9636, 0.3013], ["O", 0.974, 0.4584, 0.8417], ["O", 0.8044, 0.0224, 0.0359], ["N", 0.6005, 0.081, 0.1106], ["O", 0.3762, 0.9854, 0.7664], ["In", 0.1466, 0.699, 0.0339], ["O", 0.5906, 0.7307, 0.3977], ["O", 0.2863, 0.0264, 0.5686], ["Hf", 0.021, 0.4829, 0.3549], ["In", 0.6738, 0.9003, 0.4767], ["Hf", 0.5978, 0.4396, 0.9515], ["N", 0.5147, 0.4441, 0.508], ["O", 0.0983, 0.6045, 0.2071], ["O", 0.242, 0.4705, 0.7462], ["O", 0.8116, 0.8005, 0.0668], ["O", 0.928, 0.4346, 0.2037], ["O", 0.6488, 0.4412, 0.3128], ["Hf", 0.633, 0.1689, 0.7087], ["In", 0.4228, 0.0519, 0.0781], ["Hf", 0.9548, 0.0887, 0.723], ["In", 0.6584, 0.6473, 0.2484], ["O", 0.0664, 0.8229, 0.8886], ["O", 0.5106, 0.6349, 0.9221], ["O", 0.7281, 0.5186, 0.8485], ["O", 0.296, 0.2409, 0.8775], ["N", 0.6946, 0.5548, 0.0884], ["O", 0.2836, 0.1611, 0.0906], ["O", 0.1718, 0.4052, 0.312], ["O", 0.2881, 0.7157, 0.9002], ["O", 0.966, 0.6266, 0.0051], ["O", 0.4642, 0.2209, 0.6718], ["Hf", 0.3731, 0.3972, 0.6201], ["Hf", 0.7224, 0.179, 0.9966], ["Hf", 0.8331, 0.3512, 0.8109], ["In", 0.6798, 0.9158, 0.815], ["O", 0.2484, 0.8127, 0.6739], ["O", 0.479, 0.4885, 0.7499], ["O", 0.8237, 0.3646, 0.9972], ["O", 0.6876, 0.5869, 0.5737], ["N", 0.1001, 0.3038, 0.0593], ["O", 0.3503, 0.9632, 0.2279], ["Hf", 0.7967, 0.6522, 0.9727], ["Hf", 0.6842, 0.922, 0.1236], ["O", 0.8076, 0.8156, 0.5689], ["O", 0.3409, 0.7638, 0.4672], ["Hf", 0.4645, 0.381, 0.3362], ["In", 0.1837, 0.6806, 0.557], ["In", 0.0013, 0.7507, 0.275], ["In", 0.8576, 0.655, 0.5048], ["O", 0.7241, 0.3301, 0.6526], ["O", 0.4994, 0.21, 0.3152], ["O", 0.8038, 0.2221, 0.1768], ["O", 0.0352, 0.136, 0.5488]]}, "run_times": ["r²SCAN and HSE06 on the channel's crystal in our DFT code (8 atoms): 8 s on 16 vCPUs (Intel Xeon).", "melt, quench and vibrations of the glass with PET-MAD, 6 runs (112 atoms): 1,562 to 2,369 s each on 4 vCPUs (AMD EPYC, Intel Xeon).", "r²SCAN relaxation of the glass in our DFT code, 6 runs (112 atoms): 341 to 787 s each on 16 vCPUs (Intel Xeon).", "levels of the glass in our DFT code, once with HSE06 and twice with dielectric-dependent PBE0, 6 runs (112 atoms): 690 to 1,390 s each on 16 vCPUs (Intel Xeon).", "melt and quench of the insulator on the channel with PET-MAD, 10 runs (281 atoms): 722 to 1,488 s each on 16 vCPUs (AMD EPYC, Intel Xeon).", "r²SCAN relaxation of the stack in our DFT code, 10 runs (377 atoms): 362 to 804 s each on 16 vCPUs (Intel Xeon)."]}